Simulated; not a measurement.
{"formula": "NaZn(CO3)(OH)", "space_group": "Pc", "property": "large polarons", "method": {"name": "r²SCAN, by Fröhlich's model and Feynman's solution of it, from the band masses, the Born charges and the vibrations at Γ", "program": "dft", "known_error": "In our tests on six simple semiconductors and halides, the electrons' coupling lay within 20% of the value that follows from measurements in five (listed by Devreese, arXiv:cond-mat/0004497) and was half of it in CuCl (whose measured phonon we took from memory), and holes, edges of d or f bands and compounds of Pb, Bi or Po weren't tested."}, "notes": ["Masses are in electron masses, at the polar phonons' energy from each band edge, and α is the Fröhlich coupling. The model leaves out short-range forces, which can trap a carrier whatever its α.", "The remaining notes are on the crystal's structure and ground state.", "The gap in r²SCAN is typically 20 to 30% too narrow, by our tests."], "caution": "Some of these results are doubtful; see the notes after them.", "values": {"electron_frohlich_coupling": 3.36, "electron_polaron_binding_meV": 168, "electron_polaron_mass_m_e": 1.1, "hole_frohlich_coupling": 8.27, "hole_polaron_binding_meV": null, "hole_polaron_mass_m_e": null, "mean_longitudinal_polar_phonon_meV": 48}, "structure": {"cell": {"a": 3.36, "b": 5.452, "c": 9.245, "beta": 98.29}, "sites": [["Na", "2a", 0, 0.1647, 0], ["Zn", "2a", 0.4215, 0.3421, 0.3855], ["H", "2a", 0.8173, 0.0871, 0.2593], ["C", "2a", 0.4619, 0.2862, 0.6756], ["O", "2a", 0.3901, 0.4725, 0.5891], ["O", "2a", 0.4553, 0.313, 0.8143], ["O", "2a", 0.5397, 0.0774, 0.6235], ["O", "2a", 0.907, 0.1859, 0.3466]], "relaxed_in": "r²SCAN", "starting_structure": "a calculated one from the Open Quantum Materials Database"}, "ground_state": {"method": "r²SCAN", "program": "dft", "energy_above_hull_meV_per_atom": 0, "magnetic_order": "none"}, "notes_on_the_results": {"notes": ["ε∞ is 2.58 and ε₀ is 7.61, and 1/ε∞ − 1/ε₀, as a mean over directions, is 0.255. The longitudinal polar modes that screen most lie between 19 and 188 meV. One mean stands for them only roughly.", "Electrons, at Γ: the conductivity mass is 0.52, and α uses ⟨√m⟩² = 0.52. Summed over the polar modes, α is 3.36, and with a mean phonon of 48 meV the length √(ħ/2mω) is 12.4 Å. The polaron is bound by 168 meV, and its mass is 1.1.", "Holes, at Γ: the conductivity mass is 2.6, and α uses ⟨√m⟩² = 3.1. Summed over the polar modes, α is 8.27, and with a mean phonon of 47 meV the length √(ħ/2mω) is 5.1 Å. The polaron is bound by 475 meV, and its mass is 340. With the band's anisotropy, the coupling is taken to add to the polaron's mass as α = 10.33 would in a round band. By direction and band, the masses run from about 1.3 to 11 or more, so one mass stands for them only roughly. The polaron's binding and mass count as no value, since so strongly coupled a carrier may well trap itself and hop, which a large polaron's model doesn't describe."]}, "run_times": {"this_property": ["r²SCAN DFPT Γ-point phonons, permittivity and Born charges with their ground state (16 atoms, 60 k-points, further k-points of its own for the field's response): 42 s on 16 vCPUs (AMD EPYC).", "r²SCAN single point with band energies (16 atoms, 60 k-points, bands at 105 k-points): 10 s on 16 vCPUs (AMD EPYC).", "r²SCAN single point with band energies, 3 runs (16 atoms, 60 k-points): from 10 s (bands at 6 k-points) to 15 s (bands at 20 k-points) on 4 vCPUs (AMD EPYC), summing to 39 s.", "Together these used 16 vCPU-minutes."]}}